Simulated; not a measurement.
{"formula": "Cu2Se", "space_group": "C2/m", "property": "optical response and colour of a metal", "method": {"name": "r²SCAN+rVV10", "program": "dft", "known_error": "In our tests on 21 metals, its reflectance near 633 nm missed the measured one by 4 percentage points in the median, but by 19 to 28 in copper, TiN and AuAl₂, and in an earlier test by 38 in VN."}, "notes": ["The spectrum is that of independent particles, without local fields or spin–orbit coupling. The free electrons' damping isn't calculated, but taken as 0.1 eV. The transitions between bands are smeared by 0.1 eV, and their lifetimes, which would smooth peaks and dips, are left out.", "A reflectance is a flat surface's at normal incidence, and the colour is that of its mirror reflection in daylight. They and ε are means over polarisations. The film is free-standing and has that mean ε, and the sunlight is AM1.5G. The sphere is far smaller than the wavelength, and a value for a range is a mean over photon energy.", "r²SCAN+rVV10 puts the filled d bands of Cu too high, so any transitions from them begin too low, in a true metal by some tenths of an eV. Local fields would change ε most for light polarised perpendicular to its layers.", "The lowest plasmon is taken as the first energy at which ε₁ rises through zero with an ε₂ under 2, or under 5 if that zero is sharp. The strongest peak of energy loss can lie far higher. Over 8 eV ε₁ often grazes zero, so the plasmon can be many eV wide, and another zero could have counted. Its energy hasn't been tested against measurement.", "The remaining notes are on the crystal's structure and ground state.", "r²SCAN+rVV10 puts Cu's and Ag's filled d levels too high, so such a compound's gap is typically 0.6 to 1.1 eV too narrow, and can close."], "structure": {"cell": {"a": 7.514, "b": 3.819, "c": 6.861, "beta": 98.56}, "sites": [["Cu", "4i", 0.0103, 0, 0.3059], ["Cu", "4i", 0.3375, 0, 0.4365], ["Se", "4i", 0.3111, 0, 0.7914]], "relaxed_in": "r²SCAN+rVV10", "starting_structure": "a calculated one from the Alexandria database"}, "values": {"unscreened_plasma_energy_of_free_electrons_eV": 1.84, "least_unscreened_plasma_energy_over_polarisations_eV": 1.16, "polarisation_of_plasmon_and_onset": "in the direction in which the crystal conducts best", "lowest_plasmon_eV": 16.95, "interband_onset_eV": null, "reflectance_percent": {"450 nm": 36, "550 nm": 41, "633 nm": 46, "650 nm": 46}, "permittivity_at_633_nm": {"ε1": 8.6, "ε2": 16}, "interband_ε2": {"0.5 eV": 3.9, "0.75 eV": 3.8, "1 eV": 4.1, "1.25 eV": 5.6, "1.5 eV": 9.6, "2 eV": 16, "3 eV": 8.6, "5 eV": 8.2}, "colour_CIELAB": {"L*": 70, "a*": 2, "b*": 7, "C*": 7}, "sunlight_absorbed_by_an_opaque_piece_percent": 61, "daylight_through_a_10_nm_film_percent": 33, "width_of_hyperbolic_range_eV": 0.11, "absorption_of_a_small_sphere_in_water_um2_per_um3": {"400 to 700 nm": 14, "700 to 1350 nm": 2.6}, "mean_interband_ε2_from_800_to_2500_nm": 5.3}, "ground_state": {"method": "r²SCAN+rVV10", "program": "dft", "energy_above_hull_meV_per_atom": 52, "magnetic_order": "none"}, "notes_on_the_results": {"notes": ["The free electrons' plasma energy is 1.84 eV (2.2 along b, 1.9 at 30° from a and 1.2 at 38° from c). The plasmon is given for light polarised in the direction in which the crystal conducts best. That polarisation's ε₁ first rises through zero at 0.58 eV, but with an ε₂ of 5.6 that is too damped to count as a plasmon. The lowest zero that is sharp, or has little loss, is the plasmon at 16.95 eV.", "Up to 8 eV, the mean ε₂ of the transitions between bands has local peaks of 17 at 1.9 eV and 8.7 at 5.6 eV. For light polarised in the direction in which the crystal conducts best, the ε₂ of the transitions between bands is already over 1 at 0.3 eV, the lowest energy that is looked at, so no onset is given. A clear window, in which it stays under 1 just above the plasmon, is looked for only where the plasmon lies under 5 eV.", "At 633 nm, by axis, ε is 3.5 + 24i at 15° from a, 8.4 + 14i along b and 14 + 11i at 24° from c. Depending on the polarisation, the reflectance runs from 40 to 54%, a contrast of 14 points.", "The absorption of a small sphere of it in water has no strong, clear peak between 0.5 and 5 eV, but rises to 38 μm² per μm³ by 5 eV. The sphere's plasmon needs ε₁ near −3.5 and a small ε₂.", "From 0.36 eV to 0.47 eV the crystal is hyperbolic: ε₁ is negative for one polarisation and positive for another, and in both larger in size than ε₂. The loss matters least at 0.41 eV, where ε is −15 + 10i along b and 8.4 + 5.6i at 36° from a. Its lower end is set by the positive ε₁, and just beyond it ε is 5.2 + 5.3i at 45° from a. Its upper end is set by the negative ε₁, and just beyond it ε is −6.5 + 7.2i along b."]}, "run_times": {"this_property": ["r²SCAN+rVV10 single point with independent-particle optics (6 atoms, 588 k-points, 85 bands, k·p interpolation between the k-points): 68 s on 4 vCPUs (AMD EPYC)."]}}